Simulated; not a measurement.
{"formula": "LaScZrIr2", "space_group": "I-4m2", "property": "electric field gradients and quadrupole couplings", "method": {"name": "r²SCAN", "program": "dft", "known_error": "These runs use's own PAW data, which differ from the ground state's."}, "notes": ["The gradients are for atoms at rest. Vzz is the tensor's principal value of largest size. A coupling is the size of eQVzz/h, for the isotope's tabulated quadrupole moment Q (Stone, IAEA, INDC(NDS)-0833, 2021).", "Spin–orbit coupling is left out, which can move the gradients at and beside Ir. In our tests it moved some heavy elements' by next to nothing, and Bi's in Bi₂Se₃ by over half."], "caution": "Some of these results are doubtful; see the notes after them.", "structure": {"cell": {"a": 4.419, "c": 11.492}, "sites": [["La", "2a", 0, 0, 0], ["Sc", "2c", 0, 0.5, 0.25], ["Zr", "2d", 0, 0.5, 0.75], ["Ir", "4e", 0, 0, 0.3858]], "relaxed_in": "r²SCAN", "starting_structure": "a calculated one from the Alexandria database"}, "values": {"sites": {"La": {"Vzz_1e21_V_per_m2": 6.42, "asymmetry": 0.0, "isotope": "139La", "quadrupole_coupling_size_MHz": 32.0, "highest_NQR_line_MHz": 6.85}, "Sc": {"Vzz_1e21_V_per_m2": 2.36, "asymmetry": 0.0, "isotope": "45Sc", "quadrupole_coupling_size_MHz": 12.6, "highest_NQR_line_MHz": 2.69}, "Zr": {"Vzz_1e21_V_per_m2": 5.38, "asymmetry": 0.0, "isotope": "91Zr", "quadrupole_coupling_size_MHz": 22.9, "highest_NQR_line_MHz": 6.87}, "Ir": {"Vzz_1e21_V_per_m2": -26.5, "asymmetry": 0.01, "Vzz_axis": "along c (towards a neighbouring Ir)", "isotope": "191Ir", "quadrupole_coupling_size_MHz": 523, "highest_NQR_line_MHz": 262}}}, "ground_state": {"method": "r²SCAN", "program": "dft", "energy_above_hull_meV_per_atom": 49, "magnetic_order": "none"}, "notes_on_the_results": {"notes": ["By Löwdin's projections in the DFT code, Ir's d orbitals hold 8.08 electrons, and dxy + dx²−y² − (dxz + dyz)/2 − dz² is +0.07, with z along the axis of Vzz. These counts move charge from anions to cations, so they compare only between sites with like neighbours, and to about 0.03 electron. A positive imbalance makes Vzz more positive, but uneven p orbitals, which aren't counted, often outweigh it.", "The gradient at Ir is less sure than the known error says.", "At La, Sc and Zr, a coarser mesh of k-points may change the gradient by up to a quarter, or by 0.04 × 10²¹ V/m² where it is small."]}, "run_times": {"this_property": ["r²SCAN single point with electric field gradients (5 atoms, 4,000 k-points): 1.9 min on 4 vCPUs (Intel Xeon).", "r²SCAN single point with electric field gradients on a coarser k-mesh as a check (5 atoms, 1,600 k-points): 38 s on 4 vCPUs (Intel Xeon).", "r²SCAN single point (5 atoms, 864 k-points): 30 s on 4 vCPUs (AMD EPYC).", "Together these used 12 vCPU-minutes."]}}